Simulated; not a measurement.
{"formula": "NiZn3", "space_group": "I4/mmm", "property": "relaxed structure and formation energy", "method": {"name": "r²SCAN", "program": "dft", "known_error": "On alloys and other crystals with few anions or none in our tests, it missed measured formation enthalpies by 0.05 eV per atom and volumes by 1.5% on average. Its competing phases and elements may have used any of our builds. Put on one zero, their energies agreed within 0.13 meV per atom in nine of ten, but about one magnetic run in fifty ended in another state."}, "notes": ["A learned potential took the relaxation's first steps, and DFT finished it. No distortion of lower symmetry was looked for, except any that an order of spins or orbitals brings, so the crystal may be unstable against one.", "The hull is built from a list of measured and predicted phases of these elements, in the same method. Most of those were relaxed by a learned potential and then loosely by DFT, which in a few left the potential's cell as it was.", "In our tests the cohesive energies of 22 transition metals missed by 0.4 eV per atom on average, and a compound carries its elements' errors in proportion.", "The states at the Fermi level are averaged over about 0.1 eV.", "A label such as Zn1 counts that element's sites, in the structure's order.", "The formation energy is relative to ferromagnetic fcc Ni and hcp Zn."], "structure": {"cell": {"a": 3.686, "c": 14.79}, "sites": [["Ni", "4e", 0, 0, 0.1232], ["Zn", "4c", 0, 0.5, 0], ["Zn", "4d", 0, 0.5, 0.25], ["Zn", "4e", 0, 0, 0.3742]], "relaxed_in": "r²SCAN", "before_relaxation": {"source": "a calculated one from the Alexandria database", "space_group": "I4/mmm", "cell": {"a": 3.759, "c": 14.929}, "sites": [["Ni", "4e", 0, 0, 0.1231], ["Zn", "4c", 0, 0.5, 0], ["Zn", "4d", 0, 0.5, 0.25], ["Zn", "4e", 0, 0, 0.3743]]}}, "values": {"formation_energy_eV_per_atom": -0.167, "energy_above_hull_meV_per_atom": 38, "cohesive_energy_eV_per_atom": 2.43, "band_gap_eV": 0.0, "states_at_fermi_level_per_eV_per_atom": 0.34, "unenhanced_sommerfeld_coefficient_mJ_per_K2_per_mol_of_atoms": 0.8, "density_g_per_cm3": 8.43, "volume_Å3_per_atom": 12.56, "magnetic_order": "none", "dimensions_of_bonding": 3, "is_polar": false, "nearest_neighbours_Å": {"Ni–Zn": 2.59, "Zn–Zn": 2.6}, "neighbours": {"Ni": "12 Zn (4 at 2.59, 4 at 2.61 and 4 at 2.63 Å) [cuboctahedron]", "Zn1": "4 Ni at 2.59 Å and 8 Zn (4 at 2.61 and 4 at 2.62 Å) [cuboctahedron]", "Zn2": "8 Zn (4 at 2.60 and 4 at 2.61 Å) and 4 Ni at 2.63 Å [cuboctahedron]", "Zn3": "8 Zn (4 at 2.60 and 4 at 2.62 Å) and 4 Ni at 2.61 Å [cuboctahedron]"}, "shortest_distances_of_other_pairs_Å": {"Ni–Ni": 3.64}, "lowest_mixture_of_other_formulas": [{"formula": "Ni16Zn53", "space_group": "Cmce", "share_of_atoms": 0.932, "formation_energy_eV_per_atom": -0.201, "structure_is_from": "the Materials Project"}, {"formula": "NiZn", "space_group": "P4/mmm", "share_of_atoms": 0.068, "formation_energy_eV_per_atom": -0.254, "structure_is_from": "the Materials Project"}], "energy_above_that_mixture_meV_per_atom": 38}, "notes_on_the_results": {"notes": ["Another structure of this formula, one from the Materials Project in space group I4/mmm too but with its atoms arranged differently, lies 5 meV per atom below the crystal. That structure has a formation energy of −0.172 eV per atom and 12.6 Å³ per atom, and is listed with 4 atoms in its primitive cell. On its own mesh of k-points, that structure's gap is zero in r²SCAN.", "No lower state came from starting with parallel or opposed spins."]}, "run_times": {"relaxation_and_ground_state": ["The learned potential PET-OMat, first guess at the structure, which DFT may not use (8 atoms): 9 s on 4 vCPUs (Intel Xeon).", "r²SCAN single point, 10 runs: from 9 s (8 atoms, 400 k-points, light settings) to 23 s (16 atoms, 196 k-points, spin-polarised, light settings) on 4 vCPUs (Intel Xeon), summing to 2.4 min.", "r²SCAN single point, 2 runs (16 atoms, 200 k-points, spin-polarised, light settings): 10 to 11 s each on 16 vCPUs (Intel Xeon).", "r²SCAN relaxation (8 atoms, 400 k-points, 6 steps): 16 s on 4 vCPUs (Intel Xeon).", "r²SCAN relaxation (8 atoms, 1,125 k-points, 7 steps): 17 s on 16 vCPUs (Intel Xeon).", "r²SCAN single point with band energies (8 atoms, 512 k-points, bands at 184 k-points): 25 s on 4 vCPUs (Intel Xeon).", "Together these used 23 vCPU-minutes."]}}